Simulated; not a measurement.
{"formula": "Cu2IrIn", "space_group": "P4/mmm", "property": "orbital make-up of the electronic states", "method": {"name": "r²SCAN, with Löwdin's projections of the states", "program": "our DFT code", "known_error": "In our tests on 61 crystals, our DFT code and VASP agreed within 0.05 eV on a centre and 1 point on a share nine times in ten, but another choice of orbitals often changes a share by 10 to 60% of itself, and typically moves a centre by 0.1 eV, or by 0.3 for an early metal's d and 0.7 for a metal's p."}, "notes": ["Our DFT code projects the states on free atoms' orbitals, made orthogonal by Löwdin's method, and our own script averages over energy, so counts and shares are approximate.", "A shell's centre is the mean energy of the middle 80% of its filled states, over all its element's atoms, and its marks are the means around their 10% and 90% points. Its count includes its share of the bonds, so a formally empty shell has one too.", "Energies are from the Fermi level, and states are counted down to −12 eV, or −17 for In 5s and In 5p. A shell may have gaps between its marks, so its centre is a mean and needn't be a level. Weight in a distant band can pull a mark far out, and the centre too.", "Densities of states are of both spins, and are converged to about 5%, except beside narrow peaks and in dips. Those at the Fermi level are averaged over about 0.1 eV, so beside a steep edge they take in its tail.", "The rest of the states lies in shells that aren't named, such as most elements' outer s, or in no orbital, as between the atoms. Most metals' empty p shells aren't projected on, so their neighbours' counts and shares take in part of that weight.", "These states are calculated without spin–orbit coupling, which would split In 5p and Ir 5d."], "structure": {"cell": {"a": 3.846, "c": 3.864}, "sites": [["Cu", "2e", 0, 0.5, 0.5], ["Ir", "1a", 0, 0, 0], ["In", "1c", 0.5, 0.5, 0]], "relaxed_in": "r²SCAN", "starting_structure": "a calculated one from the Alexandria database"}, "values": {"filled_shells": {"Cu 3d": {"electrons_per_atom": 9.7, "centre_eV": -3.0, "lower_mark_eV": -4.2, "upper_mark_eV": -1.7}, "Ir 5d": {"electrons_per_atom": 8.3, "centre_eV": -2.47, "lower_mark_eV": -4.8, "upper_mark_eV": -0.7}, "In 5s": {"electrons_per_atom": 1.2, "centre_eV": -6.77, "lower_mark_eV": -9.3, "upper_mark_eV": -1.7}, "In 5p": {"electrons_per_atom": 2.4, "centre_eV": -4.39, "lower_mark_eV": -7.5, "upper_mark_eV": -1.3}}, "states_at_the_fermi_level_per_eV_per_atom": 0.28, "mean_states_per_eV_per_atom_in_ranges_from_the_fermi_level": {"−1.5 to 0 eV": 0.74, "−0.3 to 0 eV": 0.37, "0 to 0.3 eV": 0.24, "0 to 1.5 eV": 0.32}, "shares_at_the_fermi_level_percent": {"Ir 5d": 43, "In 5p": 22, "Cu 3d": 12, "In 5s": 7, "the rest": 18}, "states_at_the_fermi_level_per_eV_per_atom_of_its_element": {"Cu 3d": 0.065, "Ir 5d": 0.48, "In 5s": 0.076, "In 5p": 0.24}}, "ground_state": {"method": "r²SCAN", "program": "our DFT code", "energy_above_hull_meV_per_atom": 56, "magnetic_order": "none"}, "notes_on_the_results": {"notes": ["Within 1.5 eV of the Fermi level the density of states, per eV and atom and averaged over about 0.1 eV, is highest (1.77) at −1.45 eV. It stays above half of that from −2.23 to −1.23 eV, which reaches beyond those 1.5 eV. Within 1.5 eV of the Fermi level it is lowest (0.22) at +0.35 eV."]}, "run_times": {"this_property": ["Our DFT code, r²SCAN single point with density of states (4 atoms, 9×9×9 k-mesh, 17×17×17 k-mesh for the density of states): 19 s on 4 vCPUs (AMD EPYC)."]}}